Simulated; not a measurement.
{"formula": "Mn2Pt4Zn3", "space_group": "C2/m", "property": "relaxed structure and formation energy", "method": {"name": "r²SCAN", "program": "our DFT code", "known_error": "On magnetic metals in our tests, it missed measured formation enthalpies by 0.08 eV per atom and volumes by 2% on average. Its competing phases and elements may have used any of our builds. Put on one zero, their energies agreed within 0.13 meV per atom in nine of ten, but about one magnetic run in fifty ended in another state."}, "notes": ["A learned potential took the relaxation's first steps, and DFT finished it. No distortion of lower symmetry was looked for, except any that an order of spins or orbitals brings, so the crystal may be unstable against one.", "The values with spin–orbit coupling rest on a further run, with no atom moved and the spins started along c. All the others leave it out. In our tests on six compounds, our DFT code and VASP differed by 0.01 eV per atom on average in the coupling's effect on the formation energy.", "The hull is built from a list of measured and predicted phases of these elements, in the same method. Most of those were relaxed by a learned potential and then loosely by DFT, which in a few left the potential's cell as it was.", "In our tests the cohesive energies of 22 transition metals missed by 0.4 eV per atom on average, and a compound carries its elements' errors in proportion.", "The states at the Fermi level are averaged over about 0.1 eV.", "A label such as Pt1 counts that element's sites, in the structure's order.", "The formation energy is relative to antiferromagnetic δ-Mn (lower in r²SCAN than its usual form), fcc Pt and hcp Zn.", "Our list of phases has no other structure of this formula, so none was compared.", "r²SCAN can give a metal moments that are too large, or that the real one lacks, and can choose the wrong order."], "values": {"formation_energy_eV_per_atom": -0.601, "energy_above_hull_meV_per_atom": 50, "cohesive_energy_eV_per_atom": 4.33, "band_gap_eV": 0.0, "states_at_fermi_level_per_eV_per_atom": 0.28, "unenhanced_sommerfeld_coefficient_mJ_per_K2_per_mol_of_atoms": 0.67, "density_g_per_cm3": 13.87, "volume_Å3_per_atom": 14.45, "magnetic_order": "antiferromagnetic", "kind_of_order_is_decided_in_this_method": true, "net_moment_μB_per_formula_unit": 0.0, "formation_energy_with_spin_orbit_eV_per_atom": -0.577, "band_gap_with_spin_orbit_eV": 0.0, "states_at_fermi_level_with_spin_orbit_per_eV_per_atom": 0.29, "dimensions_of_bonding": 3, "is_polar": false, "nearest_neighbours_Å": {"Zn–Zn": 2.54, "Pt–Zn": 2.63, "Mn–Pt": 2.66}, "neighbours": {"Mn": "7 Pt at 2.66 to 2.73 Å and 5 Zn (1 at 2.77, 2 at 2.83 and 2 at 2.84 Å) [cuboctahedron]", "Pt1": "6 Zn at 2.63 to 2.77 Å, 3 Mn (2 at 2.66 and 1 at 2.73 Å) and 3 Pt at 2.84 Å [cuboctahedron]", "Pt2": "4 Mn (2 at 2.66, 1 at 2.71 and 1 at 2.72 Å), 4 Zn (2 at 2.68, 1 at 2.70 and 1 at 2.72 Å) and 4 Pt at 2.84 Å [cuboctahedron]", "Zn1": "8 Pt (4 at 2.68, 2 at 2.69 and 2 at 2.70 Å) and 4 Mn at 2.84 Å [cuboctahedron]", "Zn2": "3 Zn (1 at 2.54 and 2 at 2.77 Å), 6 Pt at 2.63 to 2.77 Å and 3 Mn (1 at 2.77 and 2 at 2.83 Å) [cuboctahedron]"}, "shortest_distances_of_other_pairs_Å": {"Mn–Mn": 3.97}, "lowest_mixture_of_other_formulas": [{"formula": "Pt7Zn12", "space_group": "Pbam", "share_of_atoms": 0.422, "formation_energy_eV_per_atom": -0.542, "structure_is_from": "the Materials Project"}, {"formula": "MnPt", "space_group": "P4/mmm", "share_of_atoms": 0.311, "formation_energy_eV_per_atom": -0.76, "structure_is_from": "the Materials Project"}, {"formula": "MnPt2Zn", "space_group": "I4/mmm", "share_of_atoms": 0.267, "formation_energy_eV_per_atom": -0.699, "structure_is_from": "the Materials Project"}], "energy_above_that_mixture_meV_per_atom": 50}, "structure": {"cell": {"a": 8.227, "b": 3.971, "c": 8.198, "beta": 103.72}, "sites": [["Mn", "4i", 0.3252, 0, 0.7789], ["Pt", "4i", 0.0148, 0, 0.331], ["Pt", "4i", 0.336, 0, 0.1118], ["Zn", "2a", 0, 0, 0], ["Zn", "4i", 0.3422, 0, 0.4454]], "relaxed_in": "r²SCAN", "before_relaxation": {"source": "a calculated one from the Alexandria database", "space_group": "C2/m", "cell": {"a": 8.306, "b": 4.017, "c": 8.192, "beta": 103.91}, "sites": [["Mn", "4i", 0.3255, 0, 0.7789], ["Pt", "4i", 0.0165, 0, 0.3316], ["Pt", "4i", 0.3357, 0, 0.1128], ["Zn", "2a", 0, 0, 0], ["Zn", "4i", 0.3414, 0, 0.4451]]}}, "notes_on_the_results": {"notes": ["Its electrons could fill whole bands, but these overlap the next by at least 1.58 eV."]}, "run_times": {"relaxation_and_ground_state": ["The learned potential PET-OMat, first guess at the structure, which DFT may not use (9 atoms): 7 s on 4 vCPUs (Intel Xeon).", "Our DFT code, r²SCAN single point (9 atoms, 72 k-points, spin-polarised): 11 s on 4 vCPUs (AMD EPYC).", "Our DFT code, r²SCAN single point, 17 runs (spin-polarised): from 8 s (9 atoms, 288 k-points, light settings) to 23 s (18 atoms, 405 k-points) on 16 vCPUs (AMD EPYC), summing to 4.4 min.", "Our DFT code, r²SCAN relaxation, 3 runs (spin-polarised, 5 steps): from 22 s (9 atoms, 300 k-points) to 37 s (9 atoms, 768 k-points) on 16 vCPUs (AMD EPYC), summing to 92 s.", "Our DFT code, r²SCAN single point with band energies (18 atoms, 405 k-points, bands at 239 k-points, spin-polarised): 72 s on 16 vCPUs (AMD EPYC).", "Our DFT code, r²SCAN single point with density of states (18 atoms, 80 k-points, 640-point k-mesh for the density of states, spin-polarised): 34 s on 16 vCPUs (AMD EPYC).", "Our DFT code, r²SCAN+SOC single point with density of states (18 atoms, 80 k-points, 640-point k-mesh for the density of states): 2.8 min on 16 vCPUs (AMD EPYC).", "Together these used 2.8 vCPU-hours."]}}